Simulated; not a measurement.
{"formula": "Ba6PtRu2O12Cl2", "space_group": "P-3m1", "property": "infrared spectrum", "method": {"name": "r²SCAN, from the harmonic vibrations at Γ and the Born charges, with those charges from Berry phases, and with the electronic permittivity in HSE06", "program": "dft", "known_error": "In our tests of r²SCAN on 200 measured infrared and Raman lines of 41 crystals, half of the frequencies were within 1.6% and nine in ten within 7%, soft ones worst, but no intensity was compared with a measurement; none of those tests was on a magnet."}, "notes": ["In our tests HSE06's electronic permittivity was 5% below the measured one in MnO, and 7 to 25% below PBEsol+U's in four oxides.", "By symmetry, the optical modes are 9A1g + 11Eg, seen in Raman spectra alone; 9A2u + 11Eu, seen in infrared spectra alone; and 2A1u + 2A2g, seen in neither.", "Only a few kinds of bond are examined in naming a mode's motion, so it may also stretch others.", "The magnetic order has less symmetry than the atoms, and the modes are averaged over its domains, so any splitting that it causes is left out.", "The lines are at their harmonic, transverse frequencies. Stability away from Γ wasn't calculated. Intensities are areas, averaged over directions and for a mole of the formula as it's written. A relative one has the largest as 100, and is null where symmetry forbids the line. Brackets give the direction of the field that is absorbed. Only the main shares of the kinetic energy are given.", "The values leave out spin–orbit coupling.", "The remaining notes are on the crystal's structure and ground state.", "The magnetic orders were compared without spin–orbit coupling, which is strong on Ru, and can change which is lowest.", "r²SCAN can choose the wrong magnetic order, or give one to a crystal that really has none."], "caution": "The crystal's structure or ground state is in some doubt; see the notes after the results.", "values": {"infrared_active_lines": 20, "strongest_line_cm-1": 627, "its_intensity_km_per_mol": 5622, "total_intensity_km_per_mol": 13881, "highest_polar_longitudinal_frequency_cm-1": 775, "lines": [{"frequency_cm-1": 30, "symmetry": "Eg", "relative_intensity": null, "raman_active": true, "kinetic_energy": "Ba 52%, O 25%, Ru 21%"}, {"frequency_cm-1": 65, "symmetry": "Eu (⊥ c)", "relative_intensity": 1, "raman_active": false, "kinetic_energy": "Cl 52%, Ba 35%"}, {"frequency_cm-1": 65, "symmetry": "A1g", "relative_intensity": null, "raman_active": true, "kinetic_energy": "Ba 98%"}, {"frequency_cm-1": 71, "symmetry": "A2u (∥ c)", "relative_intensity": 0, "raman_active": false, "kinetic_energy": "Ba 82%"}, {"frequency_cm-1": 75, "symmetry": "A2g", "relative_intensity": null, "raman_active": false, "kinetic_energy": "O 100%"}, {"frequency_cm-1": 79, "symmetry": "Eu (⊥ c)", "relative_intensity": 1, "raman_active": false, "kinetic_energy": "Ba 43%, Cl 42%"}, {"frequency_cm-1": 85, "symmetry": "Eg", "relative_intensity": null, "raman_active": true, "kinetic_energy": "Ba 50%, Cl 45%"}, {"frequency_cm-1": 86, "symmetry": "Eg", "relative_intensity": null, "raman_active": true, "kinetic_energy": "Cl 52%, Ba 46%"}, {"frequency_cm-1": 97, "symmetry": "Eu (⊥ c)", "relative_intensity": 8, "raman_active": false, "kinetic_energy": "O 48%, Ba 35%"}, {"frequency_cm-1": 100, "symmetry": "A1g", "relative_intensity": null, "raman_active": true, "kinetic_energy": "Ba 87%"}, {"frequency_cm-1": 103, "symmetry": "Eg", "relative_intensity": null, "raman_active": true, "kinetic_energy": "Ba 53%, O 36%"}, {"frequency_cm-1": 104, "symmetry": "Eu (⊥ c)", "relative_intensity": 4, "raman_active": false, "kinetic_energy": "Ba 71%, Pt 21%"}, {"frequency_cm-1": 111, "symmetry": "Eg", "relative_intensity": null, "raman_active": true, "kinetic_energy": "Ba 95%"}, {"frequency_cm-1": 114, "symmetry": "A1g", "relative_intensity": null, "raman_active": true, "kinetic_energy": "Ba 80%"}, {"frequency_cm-1": 115, "symmetry": "Eu (⊥ c)", "relative_intensity": 23, "raman_active": false, "kinetic_energy": "Ba 58%, Pt 18%, O 17%"}, {"frequency_cm-1": 115, "symmetry": "A2u (∥ c)", "relative_intensity": 0, "raman_active": false, "kinetic_energy": "Ba 95%"}, {"frequency_cm-1": 123, "symmetry": "A1u", "relative_intensity": null, "raman_active": false, "kinetic_energy": "O 100%"}, {"frequency_cm-1": 133, "symmetry": "A2u (∥ c)", "relative_intensity": 3, "raman_active": false, "kinetic_energy": "Ba 49%, Pt 23%"}, {"frequency_cm-1": 172, "symmetry": "A2u (∥ c)", "relative_intensity": 10, "raman_active": false, "kinetic_energy": "Cl 86%"}, {"frequency_cm-1": 177, "symmetry": "A1g", "relative_intensity": null, "raman_active": true, "kinetic_energy": "Cl 88%"}, {"frequency_cm-1": 197, "symmetry": "Eg", "relative_intensity": null, "raman_active": true, "kinetic_energy": "O 84%"}, {"frequency_cm-1": 208, "symmetry": "A2g", "relative_intensity": null, "raman_active": false, "kinetic_energy": "O 100%"}, {"frequency_cm-1": 209, "symmetry": "A1g", "relative_intensity": null, "raman_active": true, "kinetic_energy": "Ru 55%, Ba 25%, O 16%"}, {"frequency_cm-1": 234, "symmetry": "Eu (⊥ c)", "relative_intensity": 0, "raman_active": false, "kinetic_energy": "O 57%, Ru 28%"}, {"frequency_cm-1": 257, "symmetry": "A2u (∥ c)", "relative_intensity": 1, "raman_active": false, "kinetic_energy": "Pt 46%, Ru 26%, O 25%"}, {"frequency_cm-1": 278, "symmetry": "A1u", "relative_intensity": null, "raman_active": false, "kinetic_energy": "O 100%"}, {"frequency_cm-1": 300, "symmetry": "Eg", "relative_intensity": null, "raman_active": true, "kinetic_energy": "O 98%"}, {"frequency_cm-1": 301, "symmetry": "Eu (⊥ c)", "relative_intensity": 5, "raman_active": false, "kinetic_energy": "O 82%, Ru 16%"}, {"frequency_cm-1": 322, "symmetry": "Eg", "relative_intensity": null, "raman_active": true, "kinetic_energy": "O 61%, Ru 38%"}, {"frequency_cm-1": 342, "symmetry": "A2u (∥ c)", "relative_intensity": 5, "raman_active": false, "kinetic_energy": "O 79%, Ru 18%"}, {"frequency_cm-1": 347, "symmetry": "A1g", "relative_intensity": null, "raman_active": true, "kinetic_energy": "O 92%"}, {"frequency_cm-1": 357, "symmetry": "Eu (⊥ c)", "relative_intensity": 10, "raman_active": false, "kinetic_energy": "O 88%"}, {"frequency_cm-1": 372, "symmetry": "Eg", "relative_intensity": null, "raman_active": true, "kinetic_energy": "O 99%", "motion": "stretches Ru–O"}, {"frequency_cm-1": 395, "symmetry": "Eu (⊥ c)", "relative_intensity": 1, "raman_active": false, "kinetic_energy": "O 99%", "motion": "stretches Ru–O"}, {"frequency_cm-1": 504, "symmetry": "A2u (∥ c)", "relative_intensity": 12, "raman_active": false, "kinetic_energy": "O 87%", "motion": "stretches Ru–O"}, {"frequency_cm-1": 505, "symmetry": "A1g", "relative_intensity": null, "raman_active": true, "kinetic_energy": "O 85%", "motion": "stretches Ru–O"}, {"frequency_cm-1": 551, "symmetry": "Eu (⊥ c)", "relative_intensity": 30, "raman_active": false, "kinetic_energy": "O 88%"}, {"frequency_cm-1": 586, "symmetry": "Eg", "relative_intensity": null, "raman_active": true, "kinetic_energy": "O 99%"}, {"frequency_cm-1": 613, "symmetry": "A2u (∥ c)", "relative_intensity": 9, "raman_active": false, "kinetic_energy": "O 89%"}, {"frequency_cm-1": 620, "symmetry": "A1g", "relative_intensity": null, "raman_active": true, "kinetic_energy": "O 100%"}, {"frequency_cm-1": 627, "symmetry": "Eu (⊥ c)", "relative_intensity": 100, "raman_active": false, "kinetic_energy": "O 87%", "motion": "stretches Ru–O"}, {"frequency_cm-1": 628, "symmetry": "Eg", "relative_intensity": null, "raman_active": true, "kinetic_energy": "O 87%", "motion": "stretches Ru–O"}, {"frequency_cm-1": 745, "symmetry": "A2u (∥ c)", "relative_intensity": 21, "raman_active": false, "kinetic_energy": "O 95%", "motion": "stretches Ru–O"}, {"frequency_cm-1": 773, "symmetry": "A1g", "relative_intensity": null, "raman_active": true, "kinetic_energy": "O 93%", "motion": "stretches Ru–O"}]}, "structure": {"cell": {"a": 5.825, "c": 15.143}, "sites": [["Ba", "2d", "1/3", "2/3", 0.081], ["Ba", "2d", "1/3", "2/3", 0.3644], ["Ba", "2d", "1/3", "2/3", 0.7863], ["Pt", "1a", 0, 0, 0], ["Ru", "2c", 0, 0, 0.1816], ["O", "6i", 0.1517, 0.8483, 0.9133], ["O", "6i", 0.1609, 0.8391, 0.2424], ["Cl", "2d", "1/3", "2/3", 0.5775]], "relaxed_in": "r²SCAN", "starting_structure": "a measured one from the Crystallography Open Database"}, "ground_state": {"method": "r²SCAN", "program": "dft", "energy_above_hull_meV_per_atom": 1, "magnetic_order": "antiferromagnetic"}, "notes_on_the_results": {"notes": ["The Born charges, as means over directions and each element's atoms, are 2.86 for Ba, 1.77 for Pt, 4.13 for Ru, −2.02 for O and −1.46 for Cl. A line's dipole needn't follow from the mean Born charges, since their principal values run from 1.38 to 4.25 for Ba, from 1.48 to 2.33 for Pt, from −4.10 to −1.12 for O and from −2.22 to −1.08 for Cl.", "The remaining notes are on the crystal's structure and ground state.", "A non-collinear magnetic order, of which none was calculated, is likely to be lower.", "Without a U, the gap in r²SCAN of a compound with moments on an open d shell can be several times too narrow."]}, "run_times": {"this_property": ["r²SCAN finite-difference Γ-point phonons with their ground state (46 atoms, 36 k-points, spin-polarised): 28 min on 16 vCPUs (AMD EPYC).", "r²SCAN single point with Berry-phase polarisation, 43 runs (46 atoms, 196 k-points, spin-polarised): 76 s to 7.8 min each on 16 vCPUs (AMD EPYC), summing to 4.2 h.", "HSE06 single point (46 atoms, 15 k-points, spin-polarised): 1.9 min on 16 vCPUs (AMD EPYC).", "HSE06 DFPT permittivity and Born charges with their ground state (46 atoms, 15 k-points, further k-points of its own for the field's response, spin-polarised): 29 min on 32 vCPUs (AMD EPYC).", "Together these used 91 vCPU-hours."]}}